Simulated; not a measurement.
{"material": "amorphous Si₂₂Ge₁₉Se₄₅S₁₄", "family": "infrared chalcogenide glasses", "design": {"base": "Se", "second": "Si", "second_percent": 22, "third": "Ge", "third_percent": 19, "fourth": "S", "fourth_percent": 14}, "nominal_atomic_percent": {"Ge": 19.0, "S": 14.0, "Se": 45.0, "Si": 22.0}, "method": "One cell of this glass, which learned potentials quenched from the melt and DFT then relaxed. One cell's values scatter about the glass's. The melts were cooled under a load, which was chosen to bring six trial glasses near their measured densities. So fast a quench leaves more disorder than a real glass has, and the composition may really crystallise or unmix. VASP then calculated the cells in r²SCAN+rVV10 at one k-point, without spin. A cell counts as relaxed if no force is over 0.15 eV/Å. A learned potential proposes how the ions follow a strain or a field, and directions in which it slides are pinned. That can leave one cell's modulus a fifth too high. The moduli are Voigt's averages, an upper bound. Neighbours are counted within 0.4 Å of the sum of their covalent radii but not across four-membered rings, and their means are over the atoms. The mean bond length averages each kind of bond's median. The formation energy is from the elements' crystals and molecules, whose runs had their own cutoff and k-meshes, with no correction. The electrons' responses are plain r²SCAN's. The spectrum is of independent electrons on a finer mesh, with the empty bands raised by HSE06's shift. Tauc's line is fitted where α is 100,000 to 400,000 per cm. The index is at 1550 nm, from that spectrum alone. The index leaves out the defects' absorption, below the Tauc gap or under 0.25 eV in r²SCAN. A nearly gapless cell's index can be a fifth from the others'.", "check_against_measurements": {"summary": "Against measurements on chalcogenide films and glasses, this method's mean error, and its root-mean-square error in a change, were: density 3% low and 4% (32 cases, and 1 with no value); Young's modulus 14% low and 20% (32 cases); index 7% high and 11% (18 cases); dielectric constant κ 4% high and 24% (8 cases, and 2 with no value); Tauc gap 22% low and 29% (27 cases). Over amorphous materials of all sorts, they were 1% high and 2% for 50 bond lengths, and 1% high and 13% for 53 coordination numbers. Between like materials the Tauc gap did no better than predicting no change. There were too few cases to judge dielectric constant κ. No formation energy or thermal conductivity was compared.", "properties": {"density": {"bar": "met", "least_change_taken_as_resolved": "10%"}, "Young's modulus": {"bar": "missed, with an error in a change of 20%, against a bar of 13% and 44% for predicting no change", "least_change_taken_as_resolved": "22%"}, "refractive index": {"bar": "missed, with an error in a change of 11%, against a bar of 3.5% and 22% for predicting no change", "least_change_taken_as_resolved": "13%"}, "mean bond length": {"bar": "missed, with an error in a change of 2.7% among films, against a bar of 2% and 22% for predicting no change", "least_change_taken_as_resolved": "4%"}, "mean coordination number": {"bar": "missed, with an error in a change of 13% (15% among films), against a bar of 10% and 69% for predicting no change", "least_change_taken_as_resolved": "17%"}}, "failed": {"Tauc gap, between like materials": "an error in a change of 29%, against a bar of 9% and 24% for predicting no change"}}, "atoms_in_the_cell": {"Ge": 19, "S": 14, "Se": 45, "Si": 22}, "density_g_per_cm3": 3.497, "youngs_modulus_gpa": 16.132, "mean_coordination": 2.8, "mean_bond_length_angstrom": 2.356, "formation_energy_ev_per_atom": -0.334, "static_dielectric_constant": 8.709, "refractive_index": 2.399, "tauc_gap_ev": 1.884, "bulk_modulus_gpa": 15.502, "shear_modulus_gpa": 6.08, "electronic_dielectric_constant": 5.566, "hse06_gap_between_levels_at_gamma_ev": 1.74, "failures": [], "structure_from_the_learned_potential": {"cubic_cell_side_angstrom": 14.104, "positions_angstrom": {"Ge": [[5.207, 6.661, 1.275], [7.422, 1.344, 7.213], [7.581, 3.858, 9.302], [7.779, 8.839, 7.562], [8.883, 0.55, 11.852], [6.289, 4.843, 5.653], [2.94, 7.031, 0.43], [6.204, 12.788, 4.932], [0.03, 10.842, 7.81], [13.352, 4.693, 2.927], [5.618, 0.994, 5.483], [0.59, 1.82, 1.301], [3.298, 0.591, 8.356], [6.083, 2.936, 4.044], [5.288, 3.133, 12.819], [5.696, 4.293, 0.942], [5.153, 4.614, 8.758], [2.122, 9.22, 6.015], [11.134, 2.261, 1.585]], "S": [[8.398, 6.623, 7.815], [4.0, 12.408, 7.976], [13.949, 8.517, 6.72], [8.049, 2.459, 2.962], [2.447, 5.32, 13.176], [10.475, 11.108, 5.857], [8.506, 5.827, 3.499], [13.54, 4.745, 10.492], [4.741, 10.373, 13.061], [2.516, 6.508, 7.403], [7.131, 11.89, 6.802], [8.135, 12.743, 3.768], [2.456, 12.981, 0.136], [12.085, 2.174, 8.828]], "Se": [[10.912, 12.338, 10.91], [1.706, 6.433, 2.414], [14.025, 9.779, 3.074], [13.108, 11.514, 13.959], [10.059, 2.742, 11.434], [4.348, 11.44, 4.342], [1.15, 11.654, 5.63], [9.561, 4.657, 0.451], [7.109, 8.084, 0.96], [0.951, 2.867, 3.693], [4.112, 7.625, 10.702], [8.209, 3.528, 6.714], [8.009, 11.83, 13.602], [6.914, 4.858, 11.96], [7.639, 9.197, 4.654], [5.012, 7.075, 3.63], [10.971, 8.978, 8.952], [10.292, 6.121, 10.87], [7.535, 10.7, 10.375], [11.756, 5.602, 7.327], [3.173, 0.696, 5.684], [1.709, 11.565, 11.294], [4.363, 3.695, 6.721], [11.501, 3.31, 4.159], [9.602, 0.312, 6.779], [11.169, 7.884, 4.603], [13.124, 0.269, 5.886], [1.748, 9.024, 14.058], [13.694, 0.433, 12.327], [0.9, 14.085, 8.85], [4.309, 3.093, 2.473], [12.452, 7.389, 1.028], [5.064, 13.379, 11.615], [12.884, 0.342, 2.395], [13.071, 3.639, 0.62], [10.345, 0.051, 14.024], [2.19, 9.767, 8.612], [3.282, 3.962, 10.19], [6.87, 1.445, 9.494], [13.518, 8.196, 11.683], [10.338, 10.357, 2.229], [0.609, 3.521, 7.186], [10.212, 9.163, 12.793], [7.349, 1.713, 13.637], [5.34, 8.535, 7.294]], "Si": [[8.519, 3.503, 12.859], [9.267, 11.007, 11.864], [13.791, 1.495, 7.698], [6.301, 11.53, 12.136], [9.851, 9.71, 4.359], [0.447, 8.14, 1.596], [13.118, 1.742, 4.181], [7.202, 7.484, 3.164], [3.493, 12.056, 12.592], [0.717, 12.673, 13.013], [4.392, 6.878, 8.51], [12.969, 4.098, 8.552], [11.939, 13.152, 12.849], [11.977, 8.845, 2.705], [11.315, 8.143, 11.053], [0.473, 6.631, 10.338], [2.627, 5.944, 11.123], [10.313, 6.763, 8.695], [8.879, 12.538, 5.783], [3.232, 12.504, 6.039], [7.898, 4.345, 2.006], [1.06, 7.757, 8.338]]}}, "structure_relaxed_by_dft": {"cubic_cell_side_angstrom": 14.177, "positions_angstrom": {"Ge": [[5.182, 6.67, 1.273], [7.533, 1.403, 7.348], [7.779, 3.997, 9.449], [7.876, 8.922, 7.562], [8.991, 0.517, 11.977], [6.333, 4.867, 5.786], [2.909, 7.052, 0.415], [6.11, 12.979, 5.108], [0.003, 10.738, 7.905], [13.281, 4.796, 2.928], [5.569, 1.145, 5.756], [0.625, 2.017, 1.256], [3.125, 0.576, 8.398], [6.086, 2.977, 4.165], [5.427, 3.041, 12.962], [5.71, 4.287, 0.985], [5.311, 4.604, 8.933], [2.139, 9.268, 6.02], [11.196, 2.292, 1.53]], "S": [[8.579, 6.706, 7.626], [3.874, 12.481, 8.034], [14.081, 8.445, 6.745], [8.036, 2.495, 3.048], [2.403, 5.332, 13.239], [10.412, 11.187, 5.882], [8.437, 5.875, 3.603], [13.64, 4.713, 10.502], [4.773, 10.439, 13.039], [2.657, 6.445, 7.399], [7.076, 11.982, 6.906], [8.032, 12.954, 3.893], [2.534, 13.1, 14.172], [12.064, 2.24, 8.753]], "Se": [[11.003, 12.384, 10.938], [1.625, 6.46, 2.386], [14.067, 9.812, 3.088], [13.296, 11.516, 13.947], [10.282, 2.71, 11.713], [4.286, 11.591, 4.429], [1.044, 11.645, 5.724], [9.6, 4.698, 0.591], [7.107, 8.099, 0.991], [0.892, 3.035, 3.683], [4.139, 7.599, 10.761], [8.32, 3.562, 6.763], [8.072, 11.859, 13.599], [7.052, 4.762, 12.043], [7.602, 9.287, 4.656], [4.953, 7.107, 3.633], [11.077, 9.062, 8.95], [10.363, 6.174, 10.802], [7.621, 10.66, 10.388], [11.924, 5.675, 7.314], [3.009, 0.716, 5.764], [1.769, 11.682, 11.239], [4.533, 3.514, 6.92], [11.462, 3.272, 4.092], [9.652, 0.277, 6.884], [11.164, 7.982, 4.604], [13.237, 0.318, 5.802], [1.75, 9.075, 14.142], [13.731, 0.414, 12.375], [0.717, 14.131, 8.868], [4.34, 3.097, 2.539], [12.451, 7.521, 0.986], [5.187, 13.417, 11.556], [13.054, 0.429, 2.289], [13.086, 3.777, 0.592], [10.439, 14.045, 14.156], [2.221, 9.703, 8.634], [3.353, 3.951, 10.286], [7.052, 1.58, 9.662], [13.634, 8.17, 11.663], [10.354, 10.478, 2.252], [0.638, 3.496, 7.228], [10.365, 9.225, 12.806], [7.486, 1.657, 13.819], [5.408, 8.616, 7.466]], "Si": [[8.661, 3.462, 13.04], [9.353, 11.035, 11.869], [13.779, 1.505, 7.679], [6.374, 11.537, 12.12], [9.82, 9.798, 4.365], [0.396, 8.202, 1.574], [13.181, 1.804, 4.108], [7.152, 7.533, 3.202], [3.568, 12.146, 12.542], [0.774, 12.757, 12.988], [4.493, 6.858, 8.564], [13.053, 4.12, 8.551], [12.025, 13.131, 12.916], [11.985, 8.943, 2.705], [11.421, 8.185, 11.036], [0.509, 6.585, 10.34], [2.655, 5.923, 11.186], [10.427, 6.848, 8.63], [8.815, 12.627, 5.869], [3.1, 12.606, 6.103], [7.887, 4.377, 2.097], [1.161, 7.658, 8.323]]}}, "run_times": ["melt and quench on a learned NEP in LAMMPS, and an anneal on PET-MAD-S 1.6, 6 runs (100 atoms): 760 to 1,229 s each on 4 vCPUs (AMD EPYC, Intel Xeon).", "r²SCAN+rVV10 relaxation in VASP, 6 runs (100 atoms): 647 to 1,051 s each on 16 vCPUs (AMD EPYC).", "r²SCAN response to a field in VASP, 3 runs (100 atoms): 1,634 to 2,066 s each on 16 vCPUs (AMD EPYC).", "r²SCAN+rVV10 force constants in VASP, 3 runs (100 atoms): 495 to 688 s each on 16 vCPUs (AMD EPYC, Intel Xeon).", "r²SCAN+rVV10 elastic constants in VASP, 6 runs (100 atoms): 790 to 1,289 s each on 16 vCPUs (AMD EPYC, Intel Xeon).", "HSE06 levels in VASP, 4 runs (100 atoms): 121 to 217 s each on 16 vCPUs (AMD EPYC, Intel Xeon).", "r²SCAN optical spectrum in VASP, 4 runs (100 atoms): 442 to 619 s each on 16 vCPUs (AMD EPYC, Intel Xeon).", "r²SCAN response to a field in VASP, with no result: 126 s on 16 vCPUs (AMD EPYC)."]}